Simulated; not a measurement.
{"formula": "Ca2Pt2Si3", "space_group": "Cmcm", "property": "electric field gradients and quadrupole couplings", "method": {"name": "r²SCAN", "program": "dft", "known_error": "These runs use's own PAW data, which differ from the ground state's."}, "notes": ["The gradients are for atoms at rest. Vzz is the tensor's principal value of largest size. A coupling is the size of eQVzz/h, for the isotope's tabulated quadrupole moment Q (Stone, IAEA, INDC(NDS)-0833, 2021). A site's number counts its element's sites in the structure's order.", "Spin–orbit coupling is left out, which can move the gradients at and beside Pt. In our tests it moved some heavy elements' by next to nothing, and Bi's in Bi₂Se₃ by over half.", "We haven't compared a gradient at Pt with measurement, so the known error doesn't cover it."], "caution": "Some of these results are doubtful; see the notes after them.", "values": {"sites": {"Ca1": {"Vzz_1e21_V_per_m2": -0.66, "asymmetry": 0.41, "isotope": "43Ca", "quadrupole_coupling_size_MHz": 0.656, "highest_NQR_line_MHz": 0.138}, "Ca2": {"Vzz_1e21_V_per_m2": 1.04, "asymmetry": 0.92, "isotope": "43Ca", "quadrupole_coupling_size_MHz": 1.03, "highest_NQR_line_MHz": 0.2}, "Pt": {"Vzz_1e21_V_per_m2": -18.0, "asymmetry": 0.39, "Vzz_axis": "at 50° to its shortest bond (to Si)"}, "Si1": {"Vzz_1e21_V_per_m2": 1.7, "asymmetry": 0.91}, "Si2": {"Vzz_1e21_V_per_m2": 1.32, "asymmetry": 0.66}}}, "structure": {"cell": {"a": 4.241, "b": 17.341, "c": 6.976}, "sites": [["Ca", "4c", 0, 0.0614, 0.25], ["Ca", "4c", 0, 0.8464, 0.25], ["Pt", "8f", 0, 0.3106, 0.5478], ["Si", "4c", 0, 0.232, 0.25], ["Si", "8f", 0, 0.4403, 0.0772]], "relaxed_in": "r²SCAN", "starting_structure": "a calculated one from the Alexandria database"}, "ground_state": {"method": "r²SCAN", "program": "dft", "energy_above_hull_meV_per_atom": 102, "magnetic_order": "none"}, "notes_on_the_results": {"notes": ["By Löwdin's projections in the DFT code, Pt's d orbitals hold 9.00 electrons, and dxy + dx²−y² − (dxz + dyz)/2 − dz² is +0.05, with z along the axis of Vzz. These counts move charge from anions to cations, so they compare only between sites with like neighbours, and to about 0.03 electron. A positive imbalance makes Vzz more positive, but uneven p orbitals, which aren't counted, often outweigh it.", "The gradient at Pt is what is left of large parts that cancel.", "At Ca1, Ca2, Si1 and Si2, a coarser mesh of k-points may change the gradient by up to a quarter, or by 0.04 × 10²¹ V/m² where it is small.", "Where the asymmetry is near 1, Vzz's sign and axis say little."]}, "run_times": {"this_property": ["r²SCAN single point with electric field gradients (14 atoms, 750 k-points): 1.7 min on 4 vCPUs (Intel Xeon).", "r²SCAN single point with electric field gradients on a coarser k-mesh as a check (14 atoms, 360 k-points): 62 s on 4 vCPUs (Intel Xeon).", "r²SCAN single point (14 atoms, 360 k-points): 11 s on 16 vCPUs (AMD EPYC).", "Together these used 14 vCPU-minutes."]}}